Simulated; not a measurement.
{"material": "amorphous C₆₉Si₃₁ at 2.896 g/cm³", "nominal_atomic_percent": {"C": 69.0, "Si": 31.0}, "how_its_cells_were_made": "Learned potentials (NEPs) cooled 6 melts of about 100 atoms (starting temperature 4000 to 4400 K) at 9.1 to 150 K/ps, at the stated density. Of several coolings of each, the amorphous one of lowest energy was annealed by the learned potential PET-MAD. The amorphous ones were 2 from NEP89 and 2 from the NEP fitted to PBEsol. VASP, in r²SCAN+rVV10 without spin, then relaxed each glass's atoms at 0 K. Springs hindered gas molecules from forming while it was hot. The density is an input. So fast a quench leaves far more dangling bonds than a real film has, and the composition may really crystallise or unmix.", "cell": "Number 1 of 4. One cell's values scatter about the glass's.", "atoms_in_the_cell": {"C": 69, "Si": 31}, "structure": {"method": "A learned potential's quench, last relaxed in r²SCAN+rVV10 by our DFT code.", "cubic_cell_side_angstrom": 9.914, "positions_angstrom": {"C": [[4.36, 7.58, 5.02], [4.94, 7.82, 9.09], [8.24, 4.69, 1.13], [3.17, 9.82, 7.26], [9.44, 7.54, 2.23], [5.96, 7.12, 6.84], [4.73, 9.37, 2.21], [9.15, 6.03, 9.24], [7.18, 3.13, 4.75], [6.94, 7.67, 5.91], [4.53, 1.38, 3.86], [9.72, 3.01, 2.35], [9.08, 6.09, 6.55], [8.15, 8.06, 1.99], [6.71, 6.13, 3.84], [4.64, 3.53, 8.74], [9.58, 0.52, 2.43], [4.66, 0.74, 1.39], [6.93, 4.86, 0.39], [5.41, 0.69, 2.75], [9.82, 1.8, 3.36], [4.67, 7.06, 6.36], [8.9, 7.29, 7.25], [7.41, 6.68, 4.92], [1.06, 2.23, 8.71], [8.53, 5.88, 5.27], [5.27, 3.52, 2.27], [6.24, 7.47, 8.27], [4.53, 6.55, 1.95], [1.51, 4.64, 7.71], [7.29, 7.86, 0.82], [6.07, 9.83, 7.36], [1.97, 2.6, 5.53], [0.86, 4.37, 0.6], [1.75, 9.4, 7.66], [1.28, 9.37, 4.56], [2.29, 3.97, 2.68], [3.93, 4.2, 9.85], [0.04, 6.3, 1.84], [9.51, 5.41, 0.68], [3.81, 6.99, 8.67], [4.73, 0.81, 5.31], [4.06, 2.78, 7.72], [9.44, 7.44, 8.66], [1.01, 3.93, 2.07], [3.16, 1.03, 3.13], [7.97, 8.34, 6.79], [4.39, 4.55, 4.83], [3.25, 1.31, 1.57], [9.12, 0.98, 6.47], [2.31, 8.99, 1.85], [9.9, 2.31, 1.03], [9.3, 0.4, 9.62], [2.6, 6.85, 9.49], [1.67, 5.68, 4.8], [9.61, 0.95, 1.05], [6.38, 1.87, 0.07], [2.39, 0.24, 0.85], [8.32, 3.75, 2.23], [5.35, 0.95, 0.11], [7.79, 9.83, 4.77], [8.23, 3.41, 7.9], [7.1, 8.85, 7.96], [3.54, 0.15, 5.95], [3.74, 6.39, 7.3], [6.8, 0.98, 2.59], [3.37, 9.37, 2.91], [8.62, 9.45, 6.01], [0.6, 2.99, 0.01]], "Si": [[6.03, 9.32, 5.49], [7.87, 4.67, 3.95], [1.49, 5.85, 3.02], [6.94, 3.49, 6.54], [1.93, 6.08, 6.58], [3.59, 3.16, 1.53], [1.35, 7.65, 8.19], [5.21, 5.0, 1.18], [9.53, 4.83, 7.83], [0.53, 9.6, 6.16], [8.44, 1.69, 4.8], [7.35, 6.43, 9.47], [4.93, 4.88, 6.62], [0.67, 8.92, 2.88], [1.33, 0.46, 9.25], [3.05, 8.8, 4.66], [8.28, 8.83, 9.41], [4.89, 6.26, 3.82], [5.44, 1.72, 6.84], [2.76, 7.17, 1.45], [5.31, 3.14, 4.05], [2.15, 2.92, 7.31], [4.62, 9.74, 8.55], [6.81, 2.58, 1.81], [2.25, 5.01, 9.39], [6.68, 3.39, 9.03], [2.55, 4.06, 4.6], [5.44, 7.97, 1.13], [7.96, 9.6, 2.96], [9.19, 1.74, 8.13], [1.6, 1.39, 4.23]]}}, "density": {"method": "It's an input.", "g_per_cm3": 2.9}, "pressure": {"method": "The static pressure at that density, in r²SCAN+rVV10 by our DFT code.", "known_error": "It was within 1.5 GPa of VASP's in 19 films. It depends on the quench, and isn't a prediction of a deposited film's stress.", "gpa": 0.1}, "thermal_conductivity": {"method": "Calculated by the harmonic theory of Allen and Feldman, in r²SCAN+rVV10 without spin, by our plane-wave PAW DFT code. That relaxed the cell's atoms again at its volume, to 0.003 eV/Å, and found its force constants by perturbation theory, at 500 eV and the k-point (¼, ¼, ¼). They were interpolated to 4×4×4 wavevectors. The long-ranged forces of the Born charges are left out in this cell, where the filled and empty levels at that k-point, which may be a defect's, lie within 0.5 eV, and the levels there are smeared by 0.05 eV. A mode's diffusivity sums its couplings to the others by the heat flux, and we gave that sum's delta function a Gaussian's standard deviation of 2 meV, which is four spacings of the lower half of the modes. The modes have Bose–Einstein statistics, and the structure is frozen at every temperature. Anharmonicity, the long free paths of sound waves, any electrons' heat and a film's interfaces are left out.", "known_error": "It failed its check, and can read far too low. For 17 films of silicon nitride, silicon and carbon at room temperature, it gave a median 0.7 of the measured value, and 0.4 to 1.0 for eight in ten. It told them apart no better than one constant does. Hydrogenated silicon came out at a third of the measured value, and a bulk diamond-like carbon at under a tenth. Three carbon films read 0.8 to 1.5 at room temperature, and 0.4 to 0.9 at 100 K.", "cautions": ["Some of these results are doubtful; see the notes after them."], "at_300_k_w_per_m_k": 1.27, "along_x_y_and_z_at_300_k_w_per_m_k": [1.24, 1.19, 1.39], "by_temperature_w_per_m_k": {"100 K": 0.473, "150 K": 0.778, "200 K": 1.0, "250 K": 1.16, "300 K": 1.27, "400 K": 1.41, "500 K": 1.49, "600 K": 1.54}, "notes_on_the_results": {"cautions": ["In this cell, halving or doubling the Gaussian changes the value at 100 K by 23%."]}}, "notes_on_the_results": {"remarks": ["2 of the 6 melts ended with crystallites or stacked layers, and are left out."]}, "run_times": ["r²SCAN+rVV10 relaxation, perturbation theory and Allen–Feldman sums in our DFT code (100 atoms): 373 s on 16 vCPUs (AMD EPYC)."]}